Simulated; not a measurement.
{"formula": "AgAlS2", "space_group": "R3m", "property": "elastic stiffness", "method": {"name": "r²SCAN, from the stresses under small strains with the atoms relaxed, at 0 K", "program": "dft", "known_error": "In our tests of r²SCAN on semiconductors and insulators without moments, the bulk modulus was typically 6% from the measured one (167 crystals), and the shear modulus 4%, mostly too high (57)."}, "notes": ["The remaining notes are on the crystal's structure and ground state.", "r²SCAN puts Cu's and Ag's filled d levels too high, so such a compound's gap is typically 0.6 to 1.1 eV too narrow, and can close."], "caution": "Some of these results are doubtful; see the notes after them.", "values": {"bulk_modulus_GPa": null, "shear_modulus_GPa": null, "young_modulus_GPa": null, "poisson_ratio": null, "elastically_stable": null, "elastic_constants_GPa": null, "density_g_per_cm3": 4.48}, "measured": ["Measured on AgAlS2 (chalcopyrite, I-42d): density 3.94 g/cm³."], "structure": {"cell": {"a": 3.517, "c": 20.664}, "sites": [["Ag", "3a", 0, 0, 0], ["Al", "3a", 0, 0, 0.1563], ["S", "3a", 0, 0, 0.4226], ["S", "3a", 0, 0, 0.8832]], "relaxed_in": "r²SCAN", "starting_structure": "a calculated one from the Materials Project"}, "ground_state": {"method": "r²SCAN", "program": "dft", "energy_above_hull_meV_per_atom": 89, "magnetic_order": "none"}, "notes_on_the_results": {"notes": ["A strain of about 1% moves atoms by up to 0.79 Å, and that cell ends about 5 meV per atom below the relaxed crystal. So the crystal is unstable, or only a small barrier keeps it from a lower structure, and there are no reliable elastic constants. Atoms of the site Ag move furthest, one of them roughly along [120], under the strain ε₁ = +1% (x along a and y in the plane of a and b).", "A linear fit to the stresses all the same gives, in GPa, C₁₁ = −5.3, C₁₂ = 106, C₁₃ = −27.9, C₃₃ = 26.1, C₄₄ = −56.5, C₁₄ = 66.5 (atoms relaxed under strains of about 1%, x along a and y in the plane of a and b). By those the crystal would be mechanically unstable, but such a fit can't show that it is. These numbers may be far off, and don't count as results.", "That fit includes the lower structure's stress, so its numbers aren't this crystal's.", "The remaining notes are on the crystal's structure and ground state.", "The crystal lies 89 meV per atom above another structure of this formula, a measured one (COD 1509153) in space group I-42d."]}, "run_times": {"this_property": ["r²SCAN relaxation in a fixed cell for the elastic constants, 4 runs (4 atoms, 256 k-points): from 18 s to 45 s (both of those: 8 steps) on 4 vCPUs, summing to 1.8 min."]}}